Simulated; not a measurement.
{"formula": "In4I3Cl", "space_group": "Cmmm", "property": "refractive index and optical absorption", "method": {"name": "r²SCAN+rVV10 by independent particles, moved to HSE06's gap, without excitons, local fields, phonons or spin–orbit coupling", "program": "dft", "known_error": "In our tests on 54 crystals with direct gaps over 1.2 eV, it missed the refractive index measured below the gap by 3% on average, while Abbe numbers were about a quarter too high, and absorption near the edge was often only half the measured."}, "notes": ["If p, d or f levels of I form a band edge, spin–orbit coupling mixes them, which can brighten a weak or forbidden transition, though not one that parity forbids, and can shrink the spread between polarisations.", "The onsets share the error of HSE06's gap. In our tests on 31 oxides and halides of Zn, Cd, Ga, In, Ge, Sn or Sb, HSE06's gap was nearly always narrower than the measured one, by 0.55 eV on average.", "Coordinates of k are in the reciprocal axes of the conventional cell."], "caution": "Some of these results are doubtful; see the notes after them.", "values": {"refractive_index_at_long_wavelengths": 2.66, "electronic_permittivity": 7.05, "refractive_index_at_589_nm": 3.08, "refractive_index_at_589_nm_by_polarisation": {"along a": 3.08, "along b": 3.07, "along c": 3.11}, "birefringence_at_long_wavelengths": 0.027, "birefringence_at_589_nm": 0.038, "abbe_number": null, "onset_of_direct_absorption_at_1_per_μm_eV": 1.64, "onset_above_band_gap_eV": 0.37, "onset_of_direct_absorption_at_10_per_μm_eV": 2.55, "direct_absorption_at_589_nm_per_μm": 4.2, "efficiency_of_an_ideal_solar_cell_0.5_μm_thick_by_direct_absorption_percent": 22.8}, "structure": {"cell": {"a": 9.399, "b": 13.495, "c": 4.835}, "sites": [["In", "4g", 0.2304, 0, 0], ["In", "4j", 0, 0.235, 0.5], ["I", "2c", 0.5, 0, 0.5], ["I", "4e", 0.25, 0.25, 0], ["Cl", "2d", 0, 0, 0.5]], "relaxed_in": "r²SCAN+rVV10", "starting_structure": "a calculated one from the Alexandria database"}, "ground_state": {"method": "r²SCAN+rVV10", "program": "dft", "energy_above_hull_meV_per_atom": 82, "magnetic_order": "none"}, "notes_on_the_results": {"notes": ["Every transition is moved up by 0.36 eV, which makes the least direct gap 1.31 eV, as in HSE06. The band gap in HSE06 is 1.27 eV, and without phonons nothing is absorbed between the two.", "The transition across r²SCAN+rVV10's least direct gap, at the zone-boundary point k = (0, 1, 0.5), is weak: its Kane energy 2|p|²/m is 0.27 eV, as a mean over polarisations (0.00 along a, 0.82 along b and 0.00 along c). The first transition at that point whose mean Kane energy is 1 eV or more lies 0.27 eV higher.", "Direct absorption that is under 1 per μm, but can still matter in a thick piece, begins at the least direct gap of 1.31 eV.", "Some polarisation reaches 1 per μm at 1.63 eV, and at 1.75 eV all of them do, a spread of 0.12 eV. By axis, it is first reached at 1.63 eV along a, 1.75 eV along b and 1.64 eV along c.", "Up to 8 eV, the mean ε₂, smoothed by 0.1 eV, has a peak of 13 at 3.9 eV.", "Light of 589 nm lies above the direct gap, so the index there is the real part of a complex one, which we haven't tested and which can change fast with the wavelength. The mean index rises by 0.2886 from 656 to 486 nm, for an Abbe number of 7.2, which doesn't count, since the crystal absorbs at or near those wavelengths.", "Sunlight (AM1.5G) offers 36.7 mA/cm² above the band gap of 1.27 eV, of which a film 500 nm thick on a mirror, with no reflection at its front, absorbs 25.7. With only the radiative loss of a perfect absorber with that gap, a film's efficiency would be 22.8%.", "Spin–orbit coupling, which is left out, narrows the least direct gap by 0.07 eV, and may move the onsets by as much.", "The remaining notes are on the crystal's structure and ground state.", "At its size, the gap in r²SCAN+rVV10 is typically 20 to 40% too narrow, by our tests, and can be under half the real one."]}, "run_times": {"this_property": ["HSE06 single point with band energies (8 atoms, 54 k-points, bands at 2 k-points): 29 s on 16 vCPUs (Intel Xeon).", "r²SCAN+rVV10 single point with independent-particle optics (8 atoms, 54 k-points, 107 bands, k·p interpolation between the k-points): 1.8 min on 4 vCPUs (Intel Xeon).", "r²SCAN+rVV10 single point with independent-particle optics (8 atoms, 54 k-points, 1 k-point for the optics, 15 empty bands): 37 s on 4 vCPUs (Intel Xeon).", "Together these used 17 vCPU-minutes."]}}